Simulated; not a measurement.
{"formula": "LaRhCN", "space_group": "P4/nmm", "property": "optical response and colour of a metal", "method": {"name": "r²SCAN", "program": "dft", "known_error": "In our tests on 21 metals, its reflectance near 633 nm missed the measured one by 4 percentage points in the median, but by 19 to 28 in copper, TiN and AuAl₂, and in an earlier test by 38 in VN."}, "notes": ["The spectrum is that of independent particles, without local fields or spin–orbit coupling. The free electrons' damping isn't calculated, but taken as 0.1 eV. The transitions between bands are smeared by 0.1 eV, and their lifetimes, which would smooth peaks and dips, are left out.", "A reflectance is a flat surface's at normal incidence, and the colour is that of its mirror reflection in daylight. They and ε are means over polarisations. The film is free-standing and has that mean ε, and the sunlight is AM1.5G. The sphere is far smaller than the wavelength, and a value for a range is a mean over photon energy. The dip is the lowest clear local minimum from 390 to 750 nm, and its place is only rough.", "r²SCAN misplaces the f levels of La, so the transitions from or to them are unreliable.", "The lowest plasmon is taken as the first energy at which ε₁ rises through zero with an ε₂ under 2, or under 5 if that zero is sharp. The strongest peak of energy loss can lie far higher. Over 8 eV ε₁ often grazes zero, so the plasmon can be many eV wide, and another zero could have counted. Its energy hasn't been tested against measurement."], "structure": {"origin_choice": 2, "cell": {"a": 3.791, "c": 7.575}, "sites": [["La", "2c", 0.25, 0.25, 0.3249], ["Rh", "2a", 0.75, 0.25, 0], ["C", "2c", 0.25, 0.25, 0.8433], ["N", "2c", 0.25, 0.25, 0.663]], "relaxed_in": "r²SCAN", "starting_structure": "a calculated one from the Alexandria database"}, "values": {"unscreened_plasma_energy_of_free_electrons_eV": 4.29, "polarisation_of_plasmon_and_onset": "none, as they are those of the mean ε", "lowest_plasmon_eV": 13.54, "interband_onset_eV": null, "reflectance_percent": {"450 nm": 41, "550 nm": 34, "633 nm": 32, "650 nm": 33}, "permittivity_at_633_nm": {"ε1": 6.0, "ε2": 7.1}, "dip_in_reflectance": {"wavelength_nm": 620, "reflectance_percent": 32}, "interband_ε2": {"0.5 eV": 12, "0.75 eV": 12, "1 eV": 8.9, "1.25 eV": 11, "1.5 eV": 8.1, "2 eV": 6.8, "3 eV": 13, "5 eV": 7.9}, "colour_CIELAB": {"L*": 65, "a*": 2, "b*": -8, "C*": 9}, "sunlight_absorbed_by_an_opaque_piece_percent": 57, "daylight_through_a_10_nm_film_percent": 43, "width_of_hyperbolic_range_eV": 0.0, "absorption_of_a_small_sphere_in_water_um2_per_um3": {"400 to 700 nm": 12, "700 to 1350 nm": 11}, "mean_interband_ε2_from_800_to_2500_nm": 11}, "ground_state": {"method": "r²SCAN", "program": "dft", "energy_above_hull_meV_per_atom": 63, "magnetic_order": "none"}, "notes_on_the_results": {"notes": ["The mean ε₁ first rises through zero at 1.13 eV, but with an ε₂ of 11 that is too damped to count as a plasmon. The lowest zero that is sharp, or has little loss, is the plasmon at 13.54 eV.", "Up to 8 eV, the mean ε₂ of the transitions between bands has local peaks of 14 at 0.6 eV and 15 at 2.8 eV. It is already over 1 at 0.3 eV, the lowest energy that is looked at, so no onset is given. A clear window, in which it stays under 1 just above the plasmon, is looked for only where the plasmon lies under 5 eV.", "Between 0.5 and 5 eV, a small sphere of it in water absorbs with its most prominent peak at 1.48 eV, where its cross-section for each volume is 13 μm² per μm³ and ε is 0.93 + 10i for the polarisation that absorbs most. By 5 eV that cross-section has risen further, to 51. The sphere's plasmon needs ε₁ near −3.5 and a small ε₂.", "From 4.60 eV to 5.78 eV, ε₁ is negative for one polarisation and positive for another, and that is the widest of several such stretches. But to count as hyperbolic it has to be larger in size than ε₂ in both, and no such range is 0.05 eV wide. Within that stretch it comes nearest at 5.38 eV, where ε is 2.1 + 6.5i across c and −1.8 + 5.4i along c."]}, "run_times": {"this_property": ["r²SCAN single point with independent-particle optics (8 atoms, 512 k-points, 108 bands, k·p interpolation between the k-points): 72 s on 4 vCPUs (Intel Xeon)."]}}